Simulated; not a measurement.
{"formula": "Cr1.5Nb0.5GaC", "space_group": "P6_3/mmc", "property": "random alloy", "of": {"alloy": "(Cr1-xNbx)2GaC", "x": 0.25}, "method": {"name": "r²SCAN on a special quasirandom cell of 64 atoms, at 0 K and without the entropy of mixing", "program": "The DFT code, and icet 4.0 for the arrangement", "known_error": "We have no test on such alloys, and in our tests on eight alloys of two metals, the mixing energy missed the measured or fitted one by 17 meV per atom on average, and by 48 in Cu–Au."}, "notes": ["In our tests on metals, r²SCAN made strong magnets' moments 14% too large on average, and gave moments to many that have no magnetic order, which can also shift a mixing energy.", "The distances are means over each shared site's 3 nearest atoms.", "r²SCAN puts the magnetic metals Cr, Fe and Co too low in energy beside many of their compounds, so one that has been made can seem unstable, most of all where that element is among its competing phases. In our tests, the formation energies of CoSb, Co₂P, Zr₂Co, HfCo₂, FeGe, FeSi and Cr₃Si lay about 0.1 to 0.2 eV per atom above measured ones, but those of Pt's alloys with Cr or Fe (CrPt₃, FePt, FePt₃ and Fe₃Pt) lay about as far below."], "values": {"mixing_energy_meV_per_atom": 38.7, "interaction_parameter_eV_per_shared_site": 0.413, "formation_energy_eV_per_atom": -0.191, "net_spin_moment_μB_per_atom": null, "mean_sizes_of_spin_moments_in_atomic_spheres_μB": {"Cr": 1.85, "Ga": 0.07}, "density_g_per_cm3": 6.82, "volume_Å3_per_atom": 12.55, "volume_above_vegards_law_percent": 0.6, "mean_nearest_neighbour_distances_Å": {"Cr–C": 2.02, "Nb–C": 2.14}}, "structure": {"cell": {"a": 3.015, "c": 12.755}, "sites": [[{"Cr": 0.75, "Nb": 0.25}, "4f", "1/3", "2/3", 0.5852], ["Ga", "2c", "1/3", "2/3", 0.25], ["C", "2a", 0, 0, 0]], "relaxed_in": "r²SCAN", "starting_structure": "one between the relaxed Cr2GaC and Nb2GaC, both begun in the structure of Cr2GaC, which is a calculated one from the Materials Project"}, "ground_state": {"method": "r²SCAN", "program": "dft", "energy_above_hull_meV_per_atom": 53}, "notes_on_the_results": {"notes": ["Among measured and predicted phases the hull is of Cr2GaC (P6_3/mmc), Nb6C5 (C2/m), CrGa (P4/mmm) and CrGa4 (Im-3m), and lies 14 meV per atom below the end members in this structure, from which the mixing energy is taken.", "The mixing energy takes the end members on the cell's own k-points, and would be 38.5 meV per atom with them on their usual meshes. In our tests on small cells of metals, the k-points left errors of up to 4 meV per atom in the mixing energy.", "The cell's spins were started in the antiferromagnetic order that was found for Cr2GaC. No other start was tried, so a lower state may exist, and a real alloy's spins may be disordered. The mixing energy is taken from each end member's own lowest state, which for Nb2GaC has no moments.", "The structure is the supercell's average, in Cr2GaC's symmetry, and the atoms lie up to 0.30 Å from its sites. A learned potential took the relaxation's first steps, and DFT finished it.", "The formation energy is relative to antiferromagnetic bcc Cr, bcc Nb, α-Ga and graphite.", "The cell's net moment of 0.02 μB per atom doesn't count as a value, since it may depend on this one arrangement, and on how its spins were started."]}, "run_times": {"this_property": ["r²SCAN single point, 17 runs (8 atoms): from 6 s (128 k-points, spin-polarised) to 20 s (1,156 k-points, spin-polarised) on 4 vCPUs (AMD EPYC), summing to 3.7 min.", "r²SCAN single point, 5 runs (16 atoms, spin-polarised, light settings): from 6 s (294 k-points) to 20 s (392 k-points) on 16 vCPUs (AMD EPYC), summing to 61 s.", "r²SCAN relaxation (8 atoms, 507 k-points, spin-polarised, 9 steps): 27 s on 4 vCPUs (Intel Xeon 6975P-C).", "r²SCAN relaxation, 6 runs (spin-polarised): from 11 s (8 atoms, 507 k-points, 5 steps) to 26 s (16 atoms, 216 k-points, 7 steps) on 16 vCPUs (AMD EPYC), summing to 92 s.", "r²SCAN relaxation, with its SCF unconverged, 2 runs (8 atoms, 507 k-points, spin-polarised): 39 to 58 s each on 16 vCPUs (AMD EPYC).", "r²SCAN relaxation, 2 runs (8 atoms, 507 k-points, spin-polarised): 70 s (5 steps) and 3.0 min (6 steps) on 16 vCPUs (AMD EPYC).", "r²SCAN single point with band energies (8 atoms, 1,156 k-points, bands at 216 k-points, spin-polarised): 17 s on 16 vCPUs (AMD EPYC).", "The learned potential PET-MAD, first guess at the structure, which DFT may not use (8 atoms): 17 s on 4 vCPUs (Intel Xeon).", "r²SCAN single point, 12 runs (8 atoms): from 6 s (441 k-points, spin-polarised, light settings) to 2.2 min (960 k-points, spin-polarised) on 4 vCPUs, summing to 4.8 min.", "r²SCAN single point, 3 runs (spin-polarised): from 11 s (16 atoms, 294 k-points, light settings) to 6.9 min (64 atoms, 120 k-points) on 16 vCPUs (AMD EPYC), summing to 7.3 min.", "r²SCAN relaxation (8 atoms, 432 k-points, 5 steps): 9 s on 4 vCPUs (AMD EPYC).", "r²SCAN relaxation (64 atoms, 60 k-points, spin-polarised, 5 steps): 5.8 min on 16 vCPUs (AMD EPYC).", "r²SCAN single point with band energies (8 atoms, 441 k-points, bands at 164 k-points): 24 s on 4 vCPUs (AMD EPYC).", "The learned potential PET-OMat, relaxations of the shaken end members, with the choice of their supercell (64 atoms): 17 s on 4 vCPUs (Intel Xeon).", "icet and the learned potential PET-OMat, search for a special quasirandom structure, and its relaxation to start DFT from (64 atoms): 23 s on 4 vCPUs (Intel Xeon).", "Together these used 6.5 vCPU-hours.", "Its runs, timed or not, include those on its pure end members."]}}